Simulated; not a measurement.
{"formula": "Ti4C3N", "space_group": "Pm-3m", "property": "electron–phonon coupling and superconductivity", "method": {"name": "Harmonic phonons and their coupling to the electrons by linear response in r²SCAN, without spin–orbit coupling, and then the isotropic Eliashberg equations, with an assumed μ* of 0.13, the conventional value (arXiv:cond-mat/9604124), which we take at the phonons' root mean square energy", "program": "dft", "known_error": "In our tests on 39 superconductors it gave 0.3 to 5.5 times the measured transition temperature, and typically 1.3 times, on 20 its λ was typically 1.5 times the value inferred from experiment, and a few metals that hardly superconduct, or don't, got transitions of up to 12 K."}, "notes": ["The mesh of phonons stands for a supercell 13 Å wide. The electrons' smearing of 0.4 eV, with which the phonons were calculated, can hide a weak charge-density wave.", "A transition temperature of zero means that none was found down to 0.1 K.", "Our own script gets the gap at 0 K, which is Δ and not 2Δ, from the isotropic transition by Mitrović's fit, the coherence length from that gap, and the penetration depth from λ and the plasma energy, as means over directions for a crystal without defects."], "caution": "Some of these results are doubtful; see the notes after them.", "structure": {"cell": {"a": 4.301}, "sites": [["Ti", "1a", 0, 0, 0], ["Ti", "3c", 0, 0.5, 0.5], ["C", "3d", 0.5, 0, 0], ["N", "1b", 0.5, 0.5, 0.5]], "relaxed_in": "r²SCAN", "starting_structure": "an ordered model of a disordered alloy, made by putting other elements into a structure from the Materials Project or the Crystallography Open Database and relaxing it with the learned potential PET-OMat"}, "values": {"electron_phonon_coupling_lambda": 0.36, "lambda_by_the_element_that_moves": {"Ti": 0.19, "C": 0.12, "N": 0.05}, "three_lowest_branches_share_of_lambda_percent": 21, "most_strongly_coupled_share_of_the_zone_that_gives_half_of_lambda_percent": 33, "superconducting_temperature_K": 0.32, "superconducting_temperature_at_other_mu_star_K": {"0.10": 0.98, "0.16": 0}, "superconducting_temperature_anisotropic_K": 0.42, "superconducting_temperature_by_mcmillans_formula_K": 0.37, "superconducting_temperature_by_allen_and_dynes_formula_K": 0.38, "superconducting_gap_meV": 0.048, "london_penetration_depth_nm": 48, "coherence_length_nm": 2100, "sommerfeld_coefficient_with_phonon_enhancement_mJ_per_K2_per_mol_of_formula_units": 5.5, "states_of_both_spins_at_fermi_level_per_eV_per_atom": 0.21, "plasma_energy_eV": 4.8, "root_mean_square_fermi_speed_1e6_m_per_s": 0.64, "coupling_weighted_logarithmic_mean_phonon_energy_meV": 46, "coupling_weighted_root_mean_square_phonon_energy_meV": 55, "lambda_times_mean_square_phonon_energy_meV2": 1100, "phonon_energy_below_which_half_of_lambda_lies_meV": 46, "highest_phonon_energy_meV": 94}, "ground_state": {"method": "r²SCAN", "program": "dft", "energy_above_hull_meV_per_atom": 0, "magnetic_order": "none"}, "notes_on_the_results": {"notes": ["The anisotropic transition temperature is from equations that let the gap vary over the Fermi surface, and follow the density of states away from the Fermi level. At a quarter of that temperature, the middle 90% of the states at the Fermi level have gaps of 0.039 to 0.074 meV, a spread of 59% of their mean. With a transition under 1 K, that spread is unsure, and isn't among the values.", "With an eighth of the points on the mesh for the Fermi surface, λ comes out within 1%, and the transition within 0.1 K. The full mesh's density of states is within 3% of the converged one. The phonons' own mesh wasn't refined. The phonons were calculated directly at none of the wavevectors that would double the primitive cell, so an instability there could be missed."]}, "run_times": {"this_property": ["r²SCAN single point, 2 runs (8 atoms): 4 s (108 k-points) and 7 s (1,024 k-points) on 4 vCPUs (AMD EPYC).", "r²SCAN relaxation (8 atoms, 500 k-points, 2 steps): 5 s on 4 vCPUs (AMD EPYC).", "r²SCAN DFPT electron–phonon coupling with its ground state, Boltzmann resistivity and Eliashberg equations (8 atoms, 9×9×9 k-mesh, 3×3×3 q-mesh, 20×20×20 fine k- and q-mesh): 34 min on 16 vCPUs (AMD EPYC).", "Together these used 9.2 vCPU-hours."]}}